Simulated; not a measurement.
{"material": "amorphous Hf₀.₉La₀.₁O₁.₉₅ on Si₃Ge", "family": "amorphous insulators on silicon, germanium and other cubic channels", "design": {"channel": "Si3Ge", "host": "Hf", "guest": "La", "share": 0.1, "nitrogen": 0}, "what": "one periodic stack of amorphous Hf₀.₉La₀.₁O₁.₉₅ and Si₃Ge(001), with two interfaces", "formula": "Hf34La4Ge24O90Si64", "method": "A stack is periodic, with two abrupt interfaces on Si₃Ge(001), and has no native oxide, interlayer, hydrogen or fixed charge. The insulator has just enough extra anions to take the electrons of the faces' cut bonds. The channel is an unstrained, ordered cell of eight atoms, and not a random alloy. The insulator was melted and quenched between the faces by the learned potential PET-MAD, with every mass set to 25 u, under restraints that keep the channel whole, its back bonds free of anions, the anions apart and the film unpolarised. Then r²SCAN relaxed it for up to about eight steps at one k-point, with the channel's inner planes held, and lined up the two sides by the potentials at their atoms. The insulator's edges are medians over 6 cells of the glass alone, which PET-MAD quenched and r²SCAN relaxed. They are from PBE0 with 1/ε∞ of exact exchange, in one snapshot of PET-MAD's zero-point and 300 K vibrations. The channel's edges are HSE06's at r²SCAN's lattice, with the valence edge raised as spin–orbit coupling raises r²SCAN's. The code is our DFT code, but for the channel's lattice and spin–orbit shift and the glass's ε∞, which are VASP's.", "check_against_measurements": {"summary": "This method failed its check, against internal photoemission from one group on 12 channels and photoemission from seven groups on silicon. Between channels, a change in the insulator's conduction edge over the channel's valence edge was 0.68 eV off (root mean square), where 0.5 was allowed and predicting no change gives 0.70. A change of insulator was 0.69 eV off for electrons, against 0.64, and 0.87 for holes, against 0.92. Without silica, both were about twice as far off as predicting no change. Against internal photoemission, the conduction edges of insulators other than silica lay 0.5 eV too low on silicon, on average, and 0.5 eV too high on germanium. Barriers for holes were 0.7 eV too high on average, and Al₂O₃'s and HfO₂'s on silicon 0.9 to 2.3 eV too high. Nine of the alloy channels weren't compared, SiGe among them. The channel's gap, which the barrier for electrons subtracts, is unchecked, as are the density, the permittivity and the bonds.", "properties": {}}, "caveats": ["The potential feels no long-range field, and it sets where the ions near the interface end up, and so the interface's dipole. Melting eight pairs again in r²SCAN moved their mean barriers by up to 0.7 eV, and the standard errors leave that out.", "A stack has a gap if r²SCAN gives it over 0.3 eV at its one k-point. The others are averaged in, and the mean is unsound if they are the majority.", "By our own rule, a cell is partly crystallised if its cations' strongest Bragg peak is over half a perfect crystal's. Glassy ones have 0.15 to 0.4 of it, and some lie between.", "The hybrid's gaps of these glasses can miss those of real films by about 2 eV either way. Silica's is 9.9 eV against a measured 8.9 (Afanas'ev and Stesmans, 2000)."], "against_photoemission": "This very pair wasn't compared. In the check's HfO₂ on Si, the insulator's conduction edge over the channel's valence edge is 0.65 eV below the median of 3 series of measurements (whose values span 0.1 eV), and the barrier for holes is 1.12 eV above the median of 6 series of measurements (whose values span 0.6 eV). In the check's Hf₀.₉Si₀.₁O₂ on Si, the insulator's conduction edge over the channel's valence edge is 0.25 eV below one group's measured value, and the barrier for holes is 0.63 eV above one group's measured value. This design may miss by another amount.", "this_stack": {"electron_barrier_ev": 2.503, "hole_barrier_ev": 2.659, "r2scan_gap_at_one_k_point_ev": 0.986}, "mean_of_all_stacks": {"electron_barrier_ev": 1.855, "hole_barrier_ev": 3.307, "percent_with_a_gap": 100.0}, "partly_crystallised": false, "strongest_bragg_peak_of_the_cations": 0.252, "mean_atom_of_the_channel_faces": {"bonds_to_insulator_anions": 2.0, "bonds_to_insulator_cations": 0.0, "bonds_along_the_face": 0.0, "share_with_under_four_bonds": 0.0}, "largest_force_left_ev_angstrom": 0.112, "quench_ps": 13.8, "structure_from_learned_potential": {"lattice_angstrom": [[10.99, 0.0, 0.0], [0.0, 10.99, 0.0], [0.0, 0.0, 30.332]], "sites_fractional": [["Si", 0.0271, 0.0223, 0.4524], ["Si", 0.2424, 0.2216, 0.449], ["Si", 0.9747, 0.4966, 0.4536], ["Si", 0.2786, 0.7881, 0.4585], ["Si", 0.4899, 0.9907, 0.4513], ["Si", 0.7722, 0.2786, 0.4567], ["Si", 0.5172, 0.5203, 0.4625], ["Si", 0.7073, 0.7415, 0.4614], ["Ge", 0.1244, 0.3781, 0.4122], ["Si", 0.3813, 0.1231, 0.4039], ["Ge", 0.1287, 0.8739, 0.4093], ["Si", 0.3772, 0.6307, 0.4154], ["Ge", 0.6189, 0.3767, 0.4125], ["Si", 0.8781, 0.1314, 0.4118], ["Ge", 0.6212, 0.8726, 0.4073], ["Si", 0.8658, 0.6414, 0.4129], ["Si", 0.0002, 0.2526, 0.3637], ["Ge", 0.251, 0.9986, 0.3606], ["Si", 0.998, 0.7502, 0.3645], ["Ge", 0.2534, 0.5051, 0.366], ["Si", 0.5032, 0.253, 0.3624], ["Ge", 0.7534, 0.0031, 0.3644], ["Si", 0.4959, 0.746, 0.3631], ["Ge", 0.7501, 0.5051, 0.3647], ["Si", 0.1236, 0.1264, 0.317], ["Si", 0.3764, 0.3736, 0.317], ["Si", 0.1236, 0.6264, 0.317], ["Si", 0.3764, 0.8736, 0.317], ["Si", 0.6236, 0.1264, 0.317], ["Si", 0.8764, 0.3736, 0.317], ["Si", 0.6236, 0.6264, 0.317], ["Si", 0.8764, 0.8736, 0.317], ["Si", 0.9986, 0.0014, 0.2727], ["Si", 0.2514, 0.2486, 0.2727], ["Si", 0.9986, 0.5014, 0.2727], ["Si", 0.2514, 0.7486, 0.2727], ["Si", 0.4986, 0.0014, 0.2727], ["Si", 0.7514, 0.2486, 0.2727], ["Si", 0.4986, 0.5014, 0.2727], ["Si", 0.7514, 0.7486, 0.2727], ["Ge", 0.1236, 0.3736, 0.2275], ["Si", 0.3764, 0.1264, 0.2275], ["Ge", 0.1236, 0.8736, 0.2275], ["Si", 0.3764, 0.6264, 0.2275], ["Ge", 0.6236, 0.3736, 0.2275], ["Si", 0.8764, 0.1264, 0.2275], ["Ge", 0.6236, 0.8736, 0.2275], ["Si", 0.8764, 0.6264, 0.2275], ["Si", 0.9986, 0.2486, 0.1812], ["Ge", 0.2514, 0.0014, 0.1812], ["Si", 0.9986, 0.7486, 0.1812], ["Ge", 0.2514, 0.5014, 0.1812], ["Si", 0.4986, 0.2486, 0.1812], ["Ge", 0.7514, 0.0014, 0.1812], ["Si", 0.4986, 0.7486, 0.1812], ["Ge", 0.7514, 0.5014, 0.1812], ["Si", 0.1236, 0.1264, 0.1359], ["Si", 0.3764, 0.3736, 0.1359], ["Si", 0.1236, 0.6264, 0.1359], ["Si", 0.3764, 0.8736, 0.1359], ["Si", 0.6236, 0.1264, 0.1359], ["Si", 0.8764, 0.3736, 0.1359], ["Si", 0.6236, 0.6264, 0.1359], ["Si", 0.8764, 0.8736, 0.1359], ["Si", 0.0001, 0.002, 0.0923], ["Si", 0.2449, 0.2538, 0.0933], ["Si", 0.996, 0.5057, 0.0922], ["Si", 0.2524, 0.7431, 0.0927], ["Si", 0.5074, 0.9945, 0.0924], ["Si", 0.7545, 0.2443, 0.0882], ["Si", 0.5085, 0.494, 0.0899], ["Si", 0.7467, 0.7463, 0.0902], ["Ge", 0.1172, 0.3792, 0.0475], ["Si", 0.3796, 0.1279, 0.0555], ["Ge", 0.1134, 0.8606, 0.0502], ["Si", 0.3832, 0.6235, 0.0485], ["Ge", 0.6246, 0.3607, 0.0387], ["Si", 0.8914, 0.126, 0.0427], ["Ge", 0.6238, 0.8678, 0.0417], ["Si", 0.8693, 0.6197, 0.0453], ["Si", 0.0085, 0.2624, 0.9958], ["Ge", 0.2678, 0.981, 0.0156], ["Si", 0.9711, 0.763, 0.0024], ["Ge", 0.2691, 0.485, 0.0029], ["Si", 0.4651, 0.248, 0.0005], ["Ge", 0.7735, 0.9847, 0.9986], ["Si", 0.4719, 0.7607, 0.9986], ["Ge", 0.785, 0.4628, 0.9936], ["La", 0.988, 0.3666, 0.6517], ["O", 0.5848, 0.8734, 0.7725], ["Hf", 0.0689, 0.578, 0.5627], ["O", 0.236, 0.5577, 0.8644], ["O", 0.4973, 0.9382, 0.8996], ["O", 0.3404, 0.1419, 0.7558], ["O", 0.0204, 0.1928, 0.7445], ["O", 0.9639, 0.1322, 0.5747], ["O", 0.4891, 0.2366, 0.6599], ["Hf", 0.7727, 0.8956, 0.7867], ["O", 0.4142, 0.9848, 0.8136], ["O", 0.8927, 0.1759, 0.6641], ["O", 0.3477, 0.3581, 0.7145], ["Hf", 0.012, 0.1363, 0.806], ["O", 0.0823, 0.9776, 0.7079], ["O", 0.8095, 0.8933, 0.7201], ["Hf", 0.8533, 0.381, 0.895], ["La", 0.5122, 0.2436, 0.5312], ["Hf", 0.7965, 0.1247, 0.6078], ["O", 0.3475, 0.0259, 0.6735], ["O", 0.388, 0.7028, 0.594], ["Hf", 0.734, 0.5667, 0.6344], ["O", 0.0347, 0.7621, 0.5743], ["O", 0.7754, 0.6032, 0.7652], ["O", 0.274, 0.0745, 0.8829], ["O", 0.2345, 0.7663, 0.5087], ["O", 0.2442, 0.7687, 0.9085], ["O", 0.9983, 0.5532, 0.5017], ["O", 0.4271, 0.9368, 0.5645], ["Hf", 0.6192, 0.0965, 0.8973], ["O", 0.7097, 0.2613, 0.8862], ["O", 0.9847, 0.5287, 0.8027], ["O", 0.1313, 0.1273, 0.4675], ["O", 0.6769, 0.999, 0.8457], ["Hf", 0.0197, 0.7546, 0.6458], ["O", 0.3819, 0.334, 0.5801], ["O", 0.2475, 0.1633, 0.613], ["Hf", 0.3869, 0.6063, 0.9053], ["O", 0.1754, 0.2348, 0.8072], ["O", 0.9225, 0.7882, 0.7912], ["Hf", 0.1175, 0.842, 0.7629], ["O", 0.9717, 0.2745, 0.8512], ["O", 0.0233, 0.3817, 0.5671], ["O", 0.0999, 0.9811, 0.8056], ["Hf", 0.426, 0.9694, 0.7431], ["La", 0.378, 0.7059, 0.673], ["O", 0.9584, 0.7051, 0.8779], ["O", 0.2346, 0.5405, 0.5539], ["O", 0.0229, 0.4703, 0.8959], ["O", 0.383, 0.8939, 0.4653], ["O", 0.5546, 0.0447, 0.4955], ["Hf", 0.8516, 0.3896, 0.5464], ["Hf", 0.4099, 0.5224, 0.5782], ["Hf", 0.3533, 0.1587, 0.825], ["Hf", 0.5439, 0.8577, 0.8384], ["O", 0.7143, 0.0233, 0.6578], ["Hf", 0.946, 0.5696, 0.7382], ["O", 0.5839, 0.5189, 0.6038], ["O", 0.2084, 0.8281, 0.6375], ["O", 0.3535, 0.3437, 0.9845], ["Hf", 0.5768, 0.3759, 0.8502], ["O", 0.9833, 0.961, 0.4977], ["O", 0.4814, 0.2036, 0.8734], ["Hf", 0.6929, 0.8341, 0.6696], ["O", 0.794, 0.9741, 0.5671], ["O", 0.6278, 0.6561, 0.6846], ["O", 0.2528, 0.5468, 0.9498], ["Hf", 0.6155, 0.9256, 0.5532], ["O", 0.729, 0.2663, 0.5088], ["O", 0.2509, 0.3158, 0.8806], ["O", 0.7159, 0.0482, 0.9503], ["O", 0.4911, 0.2772, 0.7996], ["Hf", 0.9166, 0.0508, 0.7096], ["Hf", 0.4948, 0.2626, 0.7324], ["Hf", 0.1267, 0.403, 0.8431], ["O", 0.288, 0.8548, 0.7353], ["O", 0.6235, 0.8334, 0.6086], ["Hf", 0.1845, 0.3085, 0.7411], ["O", 0.5177, 0.8819, 0.6867], ["O", 0.6311, 0.6149, 0.4686], ["O", 0.8792, 0.3835, 0.4712], ["O", 0.7828, 0.3071, 0.5977], ["O", 0.4817, 0.4703, 0.5112], ["Hf", 0.1815, 0.0136, 0.6476], ["O", 0.8954, 0.3384, 0.9726], ["O", 0.1126, 0.2349, 0.9597], ["O", 0.0582, 0.5798, 0.6301], ["O", 0.34, 0.4973, 0.6406], ["O", 0.0468, 0.684, 0.9681], ["O", 0.9814, 0.9412, 0.6344], ["O", 0.1626, 0.9814, 0.574], ["O", 0.8824, 0.8678, 0.9827], ["La", 0.1601, 0.2068, 0.5501], ["O", 0.432, 0.7099, 0.8499], ["Hf", 0.0994, 0.6408, 0.9075], ["O", 0.8428, 0.4963, 0.6835], ["Hf", 0.3292, 0.3143, 0.6461], ["O", 0.0374, 0.7165, 0.7132], ["O", 0.8338, 0.7269, 0.6442], ["Hf", 0.2851, 0.8341, 0.5678], ["O", 0.6151, 0.3959, 0.7266], ["O", 0.7085, 0.7647, 0.8346], ["O", 0.6027, 0.1037, 0.5887], ["O", 0.4272, 0.6299, 0.7434], ["O", 0.1645, 0.2645, 0.6761], ["Hf", 0.2776, 0.2114, 0.9305], ["Hf", 0.977, 0.9423, 0.5631], ["O", 0.1964, 0.7106, 0.7951], ["Hf", 0.3339, 0.6003, 0.8], ["O", 0.489, 0.6918, 0.9522], ["Hf", 0.6041, 0.5599, 0.7472], ["O", 0.4644, 0.1644, 0.9564], ["O", 0.5313, 0.5134, 0.8069], ["O", 0.6958, 0.8129, 0.5076], ["O", 0.0599, 0.436, 0.7231], ["O", 0.7643, 0.4972, 0.9386], ["O", 0.3134, 0.2493, 0.4948], ["O", 0.3757, 0.874, 0.9867], ["O", 0.4845, 0.4618, 0.895], ["O", 0.8387, 0.5425, 0.5778], ["Hf", 0.8514, 0.6423, 0.8311], ["O", 0.5579, 0.0941, 0.72], ["Hf", 0.3239, 0.9245, 0.9173], ["Hf", 0.5259, 0.058, 0.6522], ["O", 0.7595, 0.4765, 0.8513], ["O", 0.2373, 0.4467, 0.7886], ["O", 0.236, 0.0351, 0.9615], ["O", 0.8587, 0.0576, 0.778]]}, "structure_after_r2scan": {"lattice_angstrom": [[10.99, 0.0, 0.0], [0.0, 10.99, 0.0], [0.0, 0.0, 30.332]], "sites_fractional": [["Si", 0.0249, 0.0217, 0.4492], ["Si", 0.2395, 0.22, 0.4479], ["Si", 0.9777, 0.4923, 0.4501], ["Si", 0.2765, 0.7909, 0.4522], ["Si", 0.4872, 0.9953, 0.4482], ["Si", 0.7711, 0.2808, 0.4543], ["Si", 0.5135, 0.5215, 0.4602], ["Si", 0.7047, 0.7407, 0.4594], ["Ge", 0.1249, 0.3759, 0.4101], ["Si", 0.3792, 0.1277, 0.4024], ["Ge", 0.1249, 0.8758, 0.4058], ["Si", 0.3764, 0.6312, 0.4131], ["Ge", 0.6163, 0.3776, 0.4116], ["Si", 0.8764, 0.1328, 0.4106], ["Ge", 0.6219, 0.8753, 0.4064], ["Si", 0.8661, 0.6408, 0.413], ["Si", 0.0, 0.2515, 0.3625], ["Ge", 0.2516, 0.0002, 0.3593], ["Si", 0.9959, 0.7484, 0.3631], ["Ge", 0.2541, 0.5044, 0.3644], ["Si", 0.503, 0.254, 0.3612], ["Ge", 0.7542, 0.0036, 0.3632], ["Si", 0.497, 0.7471, 0.3623], ["Ge", 0.7501, 0.5059, 0.3643], ["Si", 0.1236, 0.1264, 0.317], ["Si", 0.3764, 0.3736, 0.317], ["Si", 0.1236, 0.6264, 0.317], ["Si", 0.3764, 0.8736, 0.317], ["Si", 0.6236, 0.1264, 0.317], ["Si", 0.8764, 0.3736, 0.317], ["Si", 0.6236, 0.6264, 0.317], ["Si", 0.8764, 0.8736, 0.317], ["Si", 0.9986, 0.0014, 0.2727], ["Si", 0.2514, 0.2486, 0.2727], ["Si", 0.9986, 0.5014, 0.2727], ["Si", 0.2514, 0.7486, 0.2727], ["Si", 0.4986, 0.0014, 0.2727], ["Si", 0.7514, 0.2486, 0.2727], ["Si", 0.4986, 0.5014, 0.2727], ["Si", 0.7514, 0.7486, 0.2727], ["Ge", 0.1236, 0.3736, 0.2275], ["Si", 0.3764, 0.1264, 0.2275], ["Ge", 0.1236, 0.8736, 0.2275], ["Si", 0.3764, 0.6264, 0.2275], ["Ge", 0.6236, 0.3736, 0.2275], ["Si", 0.8764, 0.1264, 0.2275], ["Ge", 0.6236, 0.8736, 0.2275], ["Si", 0.8764, 0.6264, 0.2275], ["Si", 0.9986, 0.2486, 0.1812], ["Ge", 0.2514, 0.0014, 0.1812], ["Si", 0.9986, 0.7486, 0.1812], ["Ge", 0.2514, 0.5014, 0.1812], ["Si", 0.4986, 0.2486, 0.1812], ["Ge", 0.7514, 0.0014, 0.1812], ["Si", 0.4986, 0.7486, 0.1812], ["Ge", 0.7514, 0.5014, 0.1812], ["Si", 0.1236, 0.1264, 0.1359], ["Si", 0.3764, 0.3736, 0.1359], ["Si", 0.1236, 0.6264, 0.1359], ["Si", 0.3764, 0.8736, 0.1359], ["Si", 0.6236, 0.1264, 0.1359], ["Si", 0.8764, 0.3736, 0.1359], ["Si", 0.6236, 0.6264, 0.1359], ["Si", 0.8764, 0.8736, 0.1359], ["Si", 0.0012, 0.001, 0.0922], ["Si", 0.2457, 0.2534, 0.0931], ["Si", 0.9974, 0.5044, 0.0921], ["Si", 0.2514, 0.7438, 0.0924], ["Si", 0.5071, 0.9945, 0.0922], ["Si", 0.7546, 0.2447, 0.0878], ["Si", 0.5083, 0.4945, 0.0896], ["Si", 0.7462, 0.7458, 0.0899], ["Ge", 0.1188, 0.3791, 0.0464], ["Si", 0.3798, 0.128, 0.0546], ["Ge", 0.1141, 0.8614, 0.0488], ["Si", 0.382, 0.6232, 0.048], ["Ge", 0.625, 0.3625, 0.0375], ["Si", 0.8927, 0.1259, 0.0426], ["Ge", 0.623, 0.8684, 0.041], ["Si", 0.8714, 0.6199, 0.0454], ["Si", 0.0072, 0.2635, 0.9952], ["Ge", 0.2667, 0.9836, 0.0148], ["Si", 0.9707, 0.7629, 0.0017], ["Ge", 0.2698, 0.4848, 0.0021], ["Si", 0.4648, 0.2485, 0.9998], ["Ge", 0.776, 0.9843, 0.9996], ["Si", 0.4696, 0.7613, 0.9985], ["Ge", 0.7848, 0.4677, 0.9927], ["La", 0.9779, 0.3721, 0.6524], ["O", 0.599, 0.87, 0.7767], ["Hf", 0.0652, 0.5743, 0.5594], ["O", 0.2365, 0.5601, 0.8626], ["O", 0.498, 0.9376, 0.903], ["O", 0.3523, 0.1268, 0.7557], ["O", 0.0168, 0.194, 0.7402], ["O", 0.9578, 0.1267, 0.5659], ["O", 0.4721, 0.2179, 0.6583], ["Hf", 0.7859, 0.8811, 0.7836], ["O", 0.4258, 0.9811, 0.8169], ["O", 0.912, 0.1676, 0.6574], ["O", 0.3464, 0.3514, 0.7151], ["Hf", 0.0128, 0.1371, 0.8019], ["O", 0.084, 0.9754, 0.702], ["O", 0.8159, 0.8779, 0.7171], ["Hf", 0.8539, 0.3762, 0.8955], ["La", 0.5098, 0.2492, 0.5309], ["Hf", 0.8007, 0.115, 0.605], ["O", 0.3602, 0.9749, 0.6474], ["O", 0.413, 0.7042, 0.5942], ["Hf", 0.7337, 0.5619, 0.6307], ["O", 0.0192, 0.7522, 0.5684], ["O", 0.7672, 0.6045, 0.7665], ["O", 0.2759, 0.0752, 0.8817], ["O", 0.2267, 0.7688, 0.5011], ["O", 0.2462, 0.7689, 0.9071], ["O", 0.023, 0.5485, 0.4957], ["O", 0.421, 0.9059, 0.5491], ["Hf", 0.6145, 0.1019, 0.9015], ["O", 0.7071, 0.2627, 0.8873], ["O", 0.9843, 0.5274, 0.8033], ["O", 0.1293, 0.1243, 0.4654], ["O", 0.6767, 0.0045, 0.8513], ["Hf", 0.0137, 0.7449, 0.6417], ["O", 0.3627, 0.3352, 0.5781], ["O", 0.2248, 0.1594, 0.6186], ["Hf", 0.3877, 0.6083, 0.9046], ["O", 0.1754, 0.2361, 0.8031], ["O", 0.9305, 0.7652, 0.7852], ["Hf", 0.1277, 0.8449, 0.7569], ["O", 0.9707, 0.2742, 0.8485], ["O", 0.0327, 0.3758, 0.564], ["O", 0.101, 0.9812, 0.7996], ["Hf", 0.4463, 0.9624, 0.7486], ["La", 0.3837, 0.7231, 0.671], ["O", 0.9672, 0.7135, 0.8756], ["O", 0.2398, 0.5909, 0.5576], ["O", 0.0187, 0.4743, 0.8936], ["O", 0.3794, 0.8969, 0.4576], ["O", 0.549, 0.0509, 0.4931], ["Hf", 0.8572, 0.3711, 0.5455], ["Hf", 0.4133, 0.5263, 0.5791], ["Hf", 0.3554, 0.1565, 0.8237], ["Hf", 0.5604, 0.8595, 0.8435], ["O", 0.7314, 0.0232, 0.6591], ["Hf", 0.9408, 0.5856, 0.7403], ["O", 0.5894, 0.5059, 0.5976], ["O", 0.1956, 0.7991, 0.6318], ["O", 0.3521, 0.3418, 0.9828], ["Hf", 0.5766, 0.3733, 0.8493], ["O", 0.978, 0.9531, 0.4926], ["O", 0.4792, 0.2077, 0.8725], ["Hf", 0.6969, 0.8302, 0.6673], ["O", 0.7909, 0.9623, 0.5655], ["O", 0.6265, 0.652, 0.6791], ["O", 0.2524, 0.5451, 0.9486], ["Hf", 0.6028, 0.929, 0.5493], ["O", 0.7264, 0.2648, 0.506], ["O", 0.2455, 0.3149, 0.8791], ["O", 0.7195, 0.0531, 0.952], ["O", 0.4927, 0.2733, 0.7977], ["Hf", 0.9167, 0.0466, 0.7046], ["Hf", 0.4938, 0.2552, 0.7304], ["Hf", 0.1242, 0.4058, 0.8414], ["O", 0.2964, 0.8703, 0.7304], ["O", 0.5982, 0.8737, 0.613], ["Hf", 0.1755, 0.3255, 0.7393], ["O", 0.532, 0.8761, 0.6936], ["O", 0.6292, 0.6135, 0.4663], ["O", 0.8797, 0.384, 0.4694], ["O", 0.7836, 0.2985, 0.5974], ["O", 0.4741, 0.4713, 0.5086], ["Hf", 0.1807, 0.9917, 0.6401], ["O", 0.8939, 0.34, 0.9721], ["O", 0.1071, 0.2368, 0.9573], ["O", 0.0491, 0.5719, 0.6265], ["O", 0.3541, 0.4997, 0.6409], ["O", 0.0445, 0.6845, 0.9666], ["O", 0.9811, 0.9322, 0.629], ["O", 0.163, 0.9666, 0.5703], ["O", 0.8814, 0.8664, 0.9815], ["La", 0.1612, 0.1948, 0.5507], ["O", 0.4402, 0.7086, 0.8496], ["Hf", 0.1013, 0.6425, 0.9067], ["O", 0.839, 0.5117, 0.6831], ["Hf", 0.325, 0.3178, 0.6453], ["O", 0.04, 0.7197, 0.7085], ["O", 0.8211, 0.7268, 0.6332], ["Hf", 0.2812, 0.8036, 0.563], ["O", 0.6119, 0.3908, 0.722], ["O", 0.7252, 0.7689, 0.8373], ["O", 0.6007, 0.1026, 0.5857], ["O", 0.4307, 0.6332, 0.7419], ["O", 0.16, 0.303, 0.6736], ["Hf", 0.2749, 0.2136, 0.9294], ["Hf", 0.9714, 0.9318, 0.5577], ["O", 0.2098, 0.7153, 0.7888], ["Hf", 0.3413, 0.6008, 0.7992], ["O", 0.4886, 0.6927, 0.9519], ["Hf", 0.602, 0.5548, 0.7438], ["O", 0.4701, 0.1669, 0.9551], ["O", 0.5318, 0.5072, 0.8036], ["O", 0.6878, 0.8123, 0.5056], ["O", 0.0481, 0.4478, 0.7243], ["O", 0.7676, 0.5012, 0.9373], ["O", 0.3115, 0.245, 0.4937], ["O", 0.3723, 0.8735, 0.9861], ["O", 0.4834, 0.4634, 0.8926], ["O", 0.8427, 0.5288, 0.5732], ["Hf", 0.8547, 0.6346, 0.8342], ["O", 0.56, 0.0871, 0.7182], ["Hf", 0.3233, 0.9255, 0.9168], ["Hf", 0.5298, 0.0408, 0.65], ["O", 0.7601, 0.473, 0.8516], ["O", 0.2348, 0.4528, 0.787], ["O", 0.2362, 0.0382, 0.9604], ["O", 0.8629, 0.0462, 0.7745]]}, "definitions": "The barrier for holes is the channel's valence edge less the insulator's, and that for electrons is the insulator's conduction edge less the channel's. By our own rule, the glass's valence edge passes over one filled level for every 20 anions, which in oxides usually puts it 0.2 to 0.7 eV under the highest, and with nitrogen can put it further. Its conduction edge passes over up to as many empty levels that are spread over fewer than ten atoms.", "run_times": ["r²SCAN and HSE06 on the channel's crystal in our DFT code (8 atoms): 120 s on 16 vCPUs (Intel Xeon).", "melt, quench and vibrations of the glass with PET-MAD, 6 runs (106 atoms): 1,339 to 1,938 s each on 4 vCPUs (AMD EPYC).", "r²SCAN relaxation of the glass in our DFT code, 6 runs (106 atoms): 173 to 441 s each on 16 vCPUs (AMD EPYC, Intel Xeon).", "levels of the glass in our DFT code, once with HSE06 and twice with dielectric-dependent PBE0, 6 runs (106 atoms): 516 to 2,639 s each on 16 vCPUs (AMD EPYC, Intel Xeon).", "melt and quench of the insulator on the channel with PET-MAD, 10 runs (216 atoms): 539 to 1,127 s each on 16 vCPUs (AMD EPYC, Intel Xeon).", "r²SCAN relaxation of the stack in our DFT code, 10 runs (216 atoms): 195 to 488 s each on 16 vCPUs (AMD EPYC, Intel Xeon)."]}